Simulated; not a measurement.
{"formula": "ZnMnTa2O8", "space_group": "C2", "property": "effective masses", "method": {"name": "r²SCAN+U without spin–orbit coupling or phonons, as the bare bands' conductivity masses, averaged over each edge's carriers at 300 K", "program": "The DFT code and BoltzTraP2 26.3.1"}, "notes": ["A carrier's mass is the harmonic mean over directions.", "The distance to the next band is the least at one k-point, among the states within 0.1 eV of the edge.", "A density-of-states mass is that of one band with both spins which would hold as many carriers.", "The moments are held in their order, which a real crystal may have lost at 300 K. Another order, even of nearly the same energy, can halve or double a heavy mass.", "Values are capped at 50 mₑ. A heavier mass is only rough, and the interpolation's noise can make it far too light.", "These masses can depend strongly on the U, and with the same U two codes differed by a quarter in one of our tests. Real carriers in such a crystal may hop as small polarons, which are left out.", "Coordinates of k are in the reciprocal axes of the conventional cell.", "The remaining notes are on the crystal's structure and ground state.", "In our tests on oxides, the gap in r²SCAN with a U missed measured ones by 0.5 eV on average, and was about as often too wide as too narrow.", "r²SCAN+U can choose the wrong magnetic order, or give one to a crystal that really has none."], "caution": "Some of these results are doubtful; see the notes after them.", "values": {"electron_mass_mₑ": 15, "electron_masses_by_direction_mₑ": {"along c": 7.4, "along b": 21, "normal to the bc plane": "over 50"}, "electron_density_of_states_mass_mₑ": 7.9, "effective_density_of_conduction_states_at_300_K_per_cm3": 5.6e+20, "conduction_bottom_at": "Γ", "distance_to_the_next_conduction_band_of_its_spin_eV": 0.02, "distance_to_the_conduction_bottom_of_the_other_spin_eV": 1.0, "hole_mass_mₑ": 5.7, "hole_masses_by_direction_mₑ": {"at 29° from [10−1]": 4.6, "at 33° from the normal to the bc plane": 5.5, "along b": 7.8}, "hole_density_of_states_mass_mₑ": 5.1, "effective_density_of_valence_states_at_300_K_per_cm3": 2.9e+20, "valence_top_at": "near k = (1.12, 0, −0.24)", "distance_to_the_next_valence_band_of_its_spin_eV": 0.01, "distance_to_the_valence_top_of_the_other_spin_eV": 0.09}, "structure": {"cell": {"a": 19.65, "b": 5.599, "c": 4.931, "beta": 105.39}, "sites": [["Zn", "4c", 0.242, 0, 0.2231], ["Mn", "2a", 0, 0.9615, 0], ["Mn", "2b", 0, 0.6627, 0.5], ["Ta", "4c", 0.1248, 0.5047, 0.103], ["Ta", "4c", 0.1214, 0.123, 0.5951], ["O", "4c", 0.0543, 0.7081, 0.2311], ["O", "4c", 0.0539, 0.9176, 0.733], ["O", "4c", 0.0594, 0.188, 0.2158], ["O", "4c", 0.0606, 0.4441, 0.72], ["O", "4c", 0.1694, 0.416, 0.4886], ["O", "4c", 0.1694, 0.2137, 0.9844], ["O", "4c", 0.1874, 0.9359, 0.516], ["O", "4c", 0.1926, 0.6946, 1.028]], "relaxed_in": "r²SCAN+U (U = 1.7 eV on Mn)", "starting_structure": "a calculated one from the Materials Project"}, "ground_state": {"method": "r²SCAN+U", "program": "dft", "energy_above_hull_meV_per_atom": 70, "magnetic_order": "ferromagnetic", "kind_of_order_is_decided_in_this_method": false}, "notes_on_the_results": {"notes": ["Electrons, whose edge lies at Γ: 7.41 mₑ along c, 21.0 along b and 71 normal to the bc plane, with a harmonic mean of 15.3. Their density-of-states mass, that of one band with both spins which would hold as many carriers as all their valleys do, is 7.93 mₑ. At the edge's own wavevector, the next band of its spin lies 0.43 eV higher. Among the states within 0.1 eV of the edge, that vertical distance falls to about 0.02 eV. The other spin's edge lies about 1.00 eV higher.", "The remaining notes are on the crystal's structure and ground state.", "The crystal's relaxation moved far from the starting structure.", "The magnetic order is undecided, since the lowest states are too close to rank with confidence.", "The gap depends on the order: in r²SCAN+U and on the same k-points, another state, with opposed spins and no net moment, has a gap that is 0.08 eV wider."], "on_the_method": {"known_error": "We have no test on magnets or on bands as narrow as its electrons' and holes', whose masses depend strongly on the functional and the U, and whose real carriers often hop as small polarons."}}, "run_times": {"this_property": ["r²SCAN+U single point with band energies, 6 runs (24 atoms, 160 k-points, spin-polarised): from 32 s (bands at 1 k-point) to 2.8 min (bands at 320 k-points) on 16 vCPUs (AMD EPYC), summing to 11 min.", "BoltzTraP2, band interpolation and Boltzmann transport (24 atoms, 13 bands, 569 irreducible k-points): 9 s on 4 vCPUs (AMD EPYC).", "Together these used 3.0 vCPU-hours."]}}